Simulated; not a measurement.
{"formula": "GeNb3S6", "space_group": "P6_3/mcm", "property": "plasma frequency and Fermi velocity", "method": {"name": "r²SCAN", "program": "The DFT code and BoltzTraP2 26.3.1", "known_error": "In our tests on 28 metals, its plasma frequencies missed the measured ones by 13% in the median and were mostly too high, most of all in the magnets Fe and FeSn, at 1.7 and 2.6 times the measured."}, "notes": ["BoltzTraP2 interpolated the bands from 120 irreducible k-points. The sums over the Fermi surface are at 300 K, without spin–orbit coupling. The plasma frequency is Drude's, unscreened. All electrons are taken to have one mean free path λ, which isn't calculated. Correlations that make electrons heavier are left out."], "structure": {"cell": {"a": 5.81, "c": 13.557}, "sites": [["Ge", "2b", 0, 0, 0], ["Nb", "2a", 0, 0, 0.25], ["Nb", "4c", "1/3", "2/3", 0.25], ["S", "12k", 0.3339, 0, 0.135]], "relaxed_in": "r²SCAN", "starting_structure": "a measured one from the Crystallography Open Database"}, "values": {"plasma_frequency_eV": 2.31, "rms_fermi_velocity_1e5_m_per_s": 3.75, "resistivity_times_mean_free_path_1e-16_ohm_m2": 35.2, "lowest_plasma_frequency_eV": 0.63, "highest_plasma_frequency_eV": 2.8, "resistivity_times_mean_free_path_along_best_axis_1e-16_ohm_m2": 24.1, "resistivity_times_mean_free_path_along_worst_axis_1e-16_ohm_m2": 436}, "ground_state": {"method": "r²SCAN", "program": "dft", "energy_above_hull_meV_per_atom": 0, "magnetic_order": "none"}, "notes_on_the_results": {"notes": ["The plasma frequency is 2.80 eV in the ab plane and 0.63 along c, with a root mean square of 2.31.", "The resistivity times λ is 24.1 × 10⁻¹⁶ Ω m² in the ab plane and 436 along c, with a harmonic mean of 35.2."]}, "run_times": {"this_property": ["r²SCAN single point with band energies, 5 runs (20 atoms, 147 k-points): from 9 s (bands at 30 k-points) to 30 s (bands at 320 k-points) on 16 vCPUs (AMD EPYC), summing to 93 s.", "BoltzTraP2, band interpolation and Boltzmann transport, 3 runs (20 atoms, 7 bands): from 2 s (120 irreducible k-points) to 4 s (57 irreducible k-points) on 4 vCPUs (AMD EPYC), summing to 10 s.", "Together these used 25 vCPU-minutes."]}}